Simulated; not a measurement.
{"formula": "PaAgSbN", "space_group": "P4/nmm", "property": "optical response and colour of a metal", "method": {"name": "r²SCAN", "program": "dft", "known_error": "In our tests on 21 metals, its reflectance near 633 nm missed the measured one by 4 percentage points in the median, but by 19 to 28 in copper, TiN and AuAl₂, and in an earlier test by 38 in VN."}, "notes": ["The spectrum is that of independent particles, without local fields or spin–orbit coupling. The free electrons' damping isn't calculated, but taken as 0.1 eV. The transitions between bands are smeared by 0.1 eV, and their lifetimes, which would smooth peaks and dips, are left out.", "A reflectance is a flat surface's at normal incidence, and the colour is that of its mirror reflection in daylight. They and ε are means over polarisations. The film is free-standing and has that mean ε, and the sunlight is AM1.5G. The sphere is far smaller than the wavelength, and a value for a range is a mean over photon energy.", "r²SCAN puts the filled d bands of Ag too high, so any transitions from them begin too low, in a true metal by some tenths of an eV. Correlation, which makes the electrons of a narrow f band heavier, is left out, so the real plasma energies are probably lower. r²SCAN misplaces the f levels of Pa, so the transitions from or to them are unreliable.", "The remaining notes are on the crystal's structure and ground state.", "Few compounds of Pa have been made, so a missing competing phase is likelier than usual.", "DFT can miss strong correlation in the 5f bands of protactinium, so the real states at the Fermi level may be quite different."], "caution": "Some of these results are doubtful; see the notes after them.", "values": {"unscreened_plasma_energy_of_free_electrons_eV": null, "polarisation_of_plasmon_and_onset": "none, as they are those of the mean ε", "lowest_plasmon_eV": null, "interband_onset_eV": null, "reflectance_percent": {"450 nm": 52, "550 nm": 51, "633 nm": 52, "650 nm": 51}, "permittivity_at_633_nm": {"ε1": 9.8, "ε2": 24}, "interband_ε2": {"0.5 eV": 8.9, "0.75 eV": 7.3, "1 eV": 15, "1.25 eV": 24, "1.5 eV": 24, "2 eV": 24, "3 eV": 10, "5 eV": 8.6}, "colour_CIELAB": {"L*": 77, "a*": 1, "b*": 1, "C*": 1}, "sunlight_absorbed_by_an_opaque_piece_percent": 50, "daylight_through_a_10_nm_film_percent": 22, "width_of_hyperbolic_range_eV": 0.0, "absorption_of_a_small_sphere_in_water_um2_per_um3": {"400 to 700 nm": 15, "700 to 1350 nm": 3.0}, "mean_interband_ε2_from_800_to_2500_nm": 16}, "structure": {"origin_choice": 2, "cell": {"a": 4.01, "c": 9.731}, "sites": [["Pa", "2c", 0.25, 0.25, 0.3811], ["Ag", "2a", 0.75, 0.25, 0], ["Sb", "2c", 0.25, 0.25, 0.7885], ["N", "2b", 0.75, 0.25, 0.5]], "relaxed_in": "r²SCAN", "starting_structure": "a calculated one from the Alexandria database"}, "ground_state": {"method": "r²SCAN", "program": "dft", "energy_above_hull_meV_per_atom": 0, "magnetic_order": "none"}, "notes_on_the_results": {"notes": ["In this method it is a semimetal, whose few free carriers depend on how the Fermi level is smeared. Their plasma energy comes out about 0.6 eV (0.7 across c and 0.4 along c), which is too rough to count as a value, and the plasmon gets none either.", "Up to 8 eV, the mean ε₂ of the transitions between bands has local peaks of 24 at 1.7 eV, 9.8 at 3.8 eV and 12 at 4.6 eV. It is already over 1 at 0.3 eV, the lowest energy that is looked at, so no onset is given.", "At 633 nm, depending on the polarisation, it reflects 49% across c and 57% along c, a contrast of 8 points.", "Between 0.5 and 5 eV, a small sphere of it in water absorbs with its most prominent peak at 4.04 eV, where its cross-section for each volume is 38 μm² per μm³ and ε is 1.7 + 6.0i. By 5 eV that cross-section has risen further, to 50. The sphere's plasmon needs ε₁ near −3.5 and a small ε₂.", "From 2.11 eV to 2.64 eV, ε₁ is negative for one polarisation and positive for another, and that is the widest of several such stretches. But to count as hyperbolic it has to be larger in size than ε₂ in both, and no such range is 0.05 eV wide. Within that stretch it comes nearest at 2.28 eV, where ε is 5.9 + 17i across c and −4.4 + 20i along c.", "The remaining notes are on the crystal's structure and ground state.", "The ground state's bands, in r²SCAN, touch or overlap only slightly, and that functional can close a real gap.", "Spin–orbit coupling takes the ground state's density of states at the Fermi level from 0.09 to 0.06 per eV per atom."]}, "run_times": {"this_property": ["r²SCAN single point with independent-particle optics (8 atoms, 384 k-points, 192-point k-mesh for the optics, 123 bands, k·p interpolation between the k-points): 78 s on 4 vCPUs (Intel Xeon)."]}}